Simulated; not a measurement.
{"formula": "Y3Mg3Au2Al", "space_group": "P-62m", "property": "Mössbauer parameters", "of": {"nucleus": "197Au"}, "method": {"name": "r²SCAN", "program": "dft", "known_error": "Those of linear gold(I) were 11 to 38% too small, and those of square-planar gold(III) up to 1.9 mm/s off, most of all where the measured one is near zero."}, "notes": ["Spin–orbit coupling is left out, which can move the gradients at and beside Au. In our tests it moved some heavy elements' by next to nothing, and Bi's in Bi₂Se₃ by over half.", "The line was fitted to shifts from −1.47 to +2.45 mm/s, so one outside that range may be further off."], "values": {"sites": {"Au": {"isomer_shift_mm_per_s": null, "quadrupole_splitting_mm_per_s": 1.97, "Vzz_1e21_V_per_m2": 18.6, "asymmetry": 0, "Vzz_axis": "along c"}}}, "structure": {"cell": {"a": 7.636, "c": 4.104}, "sites": [["Y", "3f", 0.4162, 0, 0], ["Mg", "3g", 0.7512, 0, 0.5], ["Au", "2d", "1/3", "2/3", 0.5], ["Al", "1a", 0, 0, 0]], "relaxed_in": "r²SCAN", "starting_structure": "a calculated one from the Open Quantum Materials Database"}, "ground_state": {"method": "r²SCAN", "program": "dft", "energy_above_hull_meV_per_atom": 45, "magnetic_order": "none"}, "notes_on_the_results": {"notes": ["The parameters are for atoms at rest. Velocities are for the γ ray of 77.3 keV. The splitting has the sign of eQVzz, for the ground level's tabulated quadrupole moment Q of +547 mb (Stone, IAEA, INDC(NDS)-0833, 2021).", "At Au the isomer shift comes out as +6.18 mm/s.", "By Löwdin's projections in the DFT code, Au's d orbitals hold 9.62 electrons, and dxy + dx²−y² − (dxz + dyz)/2 − dz² is +0.02, with z along the axis of Vzz. These counts move charge from anions to cations, so they compare only between sites with like neighbours, and to about 0.03 electron. A positive imbalance makes Vzz more positive, but uneven p orbitals, which aren't counted, often outweigh it.", "The isomer shift is against a source in Pt, from the density at the nucleus by a straight line that is fitted to the measured shifts of 12 sites. It misses those by nearly a fifth of their range, so the shift isn't given as a value."]}, "run_times": {"this_property": ["r²SCAN single point with electric field gradients (9 atoms, 2,420 k-points): 52 s on 4 vCPUs (Intel Xeon).", "r²SCAN single point with electric field gradients on a coarser k-mesh as a check (9 atoms, 1,296 k-points): 54 s on 4 vCPUs (Intel Xeon).", "r²SCAN single point (9 atoms, 588 k-points): 34 s on 4 vCPUs (Intel Xeon).", "Together these used 9.3 vCPU-minutes."]}}